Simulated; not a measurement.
{"formula": "Ba2RhPdIn6", "space_group": "Immm", "property": "optical response and colour of a metal", "method": {"name": "r²SCAN", "program": "dft", "known_error": "In our tests on 21 metals, its reflectance near 633 nm missed the measured one by 4 percentage points in the median, but by 19 to 28 in copper, TiN and AuAl₂, and in an earlier test by 38 in VN."}, "notes": ["The spectrum is that of independent particles, without local fields or spin–orbit coupling. The free electrons' damping isn't calculated, but taken as 0.1 eV. The transitions between bands are smeared by 0.1 eV, and their lifetimes, which would smooth peaks and dips, are left out.", "A reflectance is a flat surface's at normal incidence, and the colour is that of its mirror reflection in daylight. They and ε are means over polarisations. The film is free-standing and has that mean ε, and the sunlight is AM1.5G. The sphere is far smaller than the wavelength, and a value for a range is a mean over photon energy.", "The lowest plasmon is taken as the first energy at which ε₁ rises through zero with an ε₂ under 2, or under 5 if that zero is sharp. The strongest peak of energy loss can lie far higher. Over 8 eV ε₁ often grazes zero, so the plasmon can be many eV wide, and another zero could have counted. Its energy hasn't been tested against measurement."], "values": {"unscreened_plasma_energy_of_free_electrons_eV": 2.62, "least_unscreened_plasma_energy_over_polarisations_eV": 2.56, "polarisation_of_plasmon_and_onset": "none, as they are those of the mean ε", "lowest_plasmon_eV": 10.63, "interband_onset_eV": null, "reflectance_percent": {"450 nm": 57, "550 nm": 61, "633 nm": 63, "650 nm": 62}, "permittivity_at_633_nm": {"ε1": -6.6, "ε2": 26}, "interband_ε2": {"0.5 eV": 28, "0.75 eV": 32, "1 eV": 35, "1.25 eV": 38, "1.5 eV": 34, "2 eV": 25, "3 eV": 10, "5 eV": 4.1}, "plasmonic_quality_−ε1/ε2_at_633_nm": 0.25, "colour_CIELAB": {"L*": 83, "a*": -1, "b*": 4, "C*": 4}, "sunlight_absorbed_by_an_opaque_piece_percent": 40, "daylight_through_a_10_nm_film_percent": 22, "width_of_hyperbolic_range_eV": 0.0, "absorption_of_a_small_sphere_in_water_um2_per_um3": {"400 to 700 nm": 18, "700 to 1350 nm": 3.8}, "mean_interband_ε2_from_800_to_2500_nm": 34}, "structure": {"cell": {"a": 7.368, "b": 7.393, "c": 10.329}, "sites": [["Ba", "4i", 0, 0, 0.2915], ["Rh", "2b", 0, 0.5, 0.5], ["Pd", "2d", 0.5, 0, 0.5], ["In", "4j", 0.5, 0, 0.249], ["In", "8n", 0.2157, 0.2133, 0]], "relaxed_in": "r²SCAN", "starting_structure": "a calculated one from the Alexandria database"}, "ground_state": {"method": "r²SCAN", "program": "dft", "energy_above_hull_meV_per_atom": 111, "magnetic_order": "none"}, "notes_on_the_results": {"notes": ["The free electrons' plasma energy is 2.62 eV (2.7 along a, 2.6 along b and 2.6 along c). The mean ε₁ first rises through zero at 0.38 eV, but with an ε₂ of 39 that is too damped to count as a plasmon. The lowest zero that is sharp, or has little loss, is the plasmon at 10.63 eV.", "Up to 8 eV, the mean ε₂ of the transitions between bands has a local peak of 38 at 1.3 eV. It is already over 1 at 0.3 eV, the lowest energy that is looked at, so no onset is given. A clear window, in which it stays under 1 just above the plasmon, is looked for only where the plasmon lies under 5 eV.", "At 633 nm, depending on the polarisation, it reflects 64% along a, 60% along b and 64% along c, a contrast of 4 points.", "The absorption of a small sphere of it in water has no strong, clear peak between 0.5 and 5 eV, but rises to 122 μm² per μm³ by 5 eV. The sphere's plasmon needs ε₁ near −3.5 and a small ε₂.", "From 1.35 eV to 1.83 eV, ε₁ is negative for one polarisation and positive for another, and that is the widest of several such stretches. But to count as hyperbolic it has to be larger in size than ε₂ in both, and no such range is 0.05 eV wide. Within that stretch it comes nearest at 1.47 eV, where ε is 5.3 + 36i along a, −4.9 + 35i along b and 4.1 + 34i along c."]}, "run_times": {"this_property": ["r²SCAN single point with independent-particle optics (10 atoms, 6×6×6 k-mesh, 165 bands, k·p interpolation between the k-points): 4.0 min on 4 vCPUs (Intel Xeon)."]}}